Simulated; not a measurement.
{"material": "amorphous SiO₂/largely crystalline HfO₂ with an oxide layer of 75% Sc and 25% Mo", "family": "dipole layers between amorphous silica and largely crystalline hafnia", "design": {"dopant": "Sc", "codopant": "Mo", "share": 25}, "added_cations_1e14_per_cm2": {"Mo": 1.81, "Sc": 5.44}, "method": "Learned potentials made this structure. NEP89 quenched the two films, and PET-MAD relaxed them, and then, with every mass set to 25 u, melted the middle of the stack at 5000 K, held it at 3200 K for 4.5 ps, cooled it to 1400 K in 9 ps and then to 100 K, and relaxed it. r²SCAN at 500 eV (PAW, Γ point, dipole correction) then relaxed it for up to 12 steps, towards 0.12 eV/Å. Atoms tagged 0 stayed where the potentials put them, and those tagged 2 moved as one body. The undoped stacks' and crystalline oxides' values were calculated beforehand in the DFT code, with the same PAW files. A threshold shift is the vacuum step of a blank, which is the same stack with a layer of HfO₂, less this stack's.", "check_against_measurements": "This method missed its check: for six elements, differences between mean shifts were 0.32 V off, where 0.25 was allowed and predicting no change gives 0.44. That supports a large change's direction, and not its size. The other quantities are unchecked. No measured shift was compared for Mo. Measured with Sc alone, in other stacks: −0.05 V for a whole film of its oxide, with fixed charge taken out (Adachi et al., ECS Transactions 11(4), 157, 2007).", "limits": "There is no silicon channel, gate metal or fixed charge, and the layer was put at the interface by hand. The potentials have no explicit long-range electrostatics. PET-MAD's energies favour large dipoles more than r²SCAN's do, so it probably exaggerates differences between layers. The slab's free faces can set its gap. The melt's height is fixed by an assumed volume for each oxide, which the added thickness mostly repeats.", "note": "This is one small glass. Its step scatters from glass to glass by 0.6 to 1.2 V, depending on the layer, so only the mean of many is a prediction. A state's shares are as the DFT code divides it among the atoms, and another division would give other shares.", "zero_of_the_shifts": "The blank only adds HfO₂ to HfO₂, which should shift nothing, yet its vacuum step lies 0.26 ± 0.05 V from that of the stack with no layer, for an unknown cause. So the zero of these shifts is unsure by about that much, and those from the blank were mostly more negative than the measured ones. This layer's mean shift is negative from the blank and positive from the stack with no layer, so the calculation doesn't show which way it moves a threshold.", "threshold_shift_of_all_cells_V": {"mean": -0.052, "standard_error": 0.078, "cells": 125, "mean_from_the_stack_with_no_layer": 0.204}, "r2SCAN": {"vacuum_step_hafnia_less_silica_eV": -1.528, "slab_gap_eV": 2.759, "highest_filled_state_shares": {"Si": 0.0, "O": 0.95, "Hf": 0.04, "Sc": 0.0, "Mo": 0.0}, "lowest_empty_state_shares": {"Si": 0.0, "O": 0.35, "Hf": 0.03, "Sc": 0.04, "Mo": 0.58}, "threshold_shift_V": -0.874, "largest_force_left_eV_per_angstrom": 0.089, "dopants": {"Mo": {"effective_coordination_number": 4.38, "oxygen_bond_angstrom": 1.821, "share_of_its_oxygens_on_Si": 0.1, "share_of_its_oxygens_on_Hf": 0.5}, "Sc": {"effective_coordination_number": 4.59, "oxygen_bond_angstrom": 2.075, "share_of_its_oxygens_on_Si": 0.4, "share_of_its_oxygens_on_Hf": 0.5}}, "Si_O_Si_bridges": 41, "oxygens_on_one_Si": 14, "O_O_bonds": 0}, "structure_from_the_learned_potentials": {"cell_angstrom": [10.5, 10.5, 29.0], "elements": "Si O O O O O Si Si Si O O Si O O O O Si O Si O O Si Si O O O Si O O Si O O Si Si O Si O Si O O Si Si Si O O O O O Si O O O O O O O O O Si O O O Si O Si O Si O O O Si O Hf Hf Hf O O O O O O O O O O O O Hf Hf Hf O O Hf Hf Hf O Hf Hf O Hf Hf O O O O O Hf O O O Hf Hf O Hf O O O Hf O Hf O O O O O O O O Hf O O O O O O Hf Hf Hf O Hf O O O O O O O Sc O Sc Sc O O O O Sc Mo O O O Sc O Mo O O O Sc", "tags": "11100010111010010101100000010100011110001100100101010010101101101001010122221122211221111112112221212121112211112111221221111222221221212221112211111111111111111111111", "positions_angstrom": [[8.71, 5.63, 11.249], [9.08, 5.161, 9.743], [4.414, 0.048, 9.626], [1.648, 9.165, 5.516], [3.771, 7.743, 5.138], [7.476, 1.032, 5.779], [4.418, 10.389, 13.218], [8.667, 5.42, 8.192], [8.204, 2.967, 12.723], [9.08, 1.778, 12.032], [6.691, 3.173, 12.173], [5.131, 8.196, 5.925], [9.969, 10.029, 12.66], [7.151, 5.95, 8.072], [3.136, 3.356, 7.082], [4.026, 4.801, 13.791], [9.757, 3.975, 6.17], [7.2, 6.198, 11.133], [4.71, 3.02, 7.054], [4.14, 2.642, 11.198], [2.282, 4.031, 9.375], [0.182, 9.459, 6.132], [2.316, 7.725, 5.834], [6.136, 0.165, 7.801], [9.752, 8.157, 5.795], [8.655, 4.036, 7.358], [6.038, 0.501, 6.242], [1.252, 1.388, 11.965], [9.465, 2.635, 5.365], [3.106, 3.899, 10.789], [4.958, 1.707, 6.116], [1.26, 6.576, 5.415], [10.224, 6.617, 5.98], [4.42, 9.17, 10.525], [5.124, 9.33, 14.211], [5.661, 2.079, 11.564], [5.598, 0.85, 12.597], [5.891, 5.716, 7.084], [1.317, 1.88, 8.383], [0.708, 3.971, 6.887], [5.507, 1.109, 9.007], [3.845, 5.859, 12.571], [0.189, 0.71, 8.542], [9.818, 6.382, 7.551], [7.391, 7.835, 13.073], [0.458, 9.828, 7.708], [9.933, 0.17, 5.416], [6.446, 1.493, 10.254], [9.016, 1.282, 6.133], [1.961, 3.901, 11.951], [6.062, 6.858, 5.909], [10.303, 0.369, 10.066], [9.345, 1.273, 7.753], [4.539, 5.926, 7.975], [3.647, 7.939, 9.754], [2.402, 7.455, 7.445], [5.932, 8.569, 10.848], [9.585, 5.311, 5.242], [10.332, 0.763, 11.638], [0.964, 4.088, 14.34], [4.741, 8.423, 7.496], [3.751, 9.571, 11.945], [2.416, 0.819, 19.008], [5.104, 2.772, 8.598], [6.382, 7.386, 11.871], [5.697, 9.625, 5.419], [1.774, 3.389, 7.952], [4.013, 5.209, 11.062], [5.662, 4.224, 6.484], [2.879, 0.969, 17.483], [3.788, 7.325, 8.252], [9.772, 6.68, 11.883], [4.35, 4.592, 23.422], [7.85, 9.845, 23.44], [6.1, 1.928, 22.325], [7.85, 0.813, 22.048], [4.201, 5.026, 17.861], [9.57, 2.197, 20.18], [6.102, 8.55, 23.809], [4.351, 3.339, 21.837], [7.854, 8.594, 21.855], [7.803, 2.152, 18.181], [2.599, 4.694, 19.88], [6.098, 5.74, 23.855], [6.097, 0.494, 23.861], [5.488, 3.385, 15.897], [5.984, 4.801, 19.804], [2.612, 6.292, 18.475], [4.642, 8.844, 19.781], [5.956, 6.214, 18.249], [7.385, 4.653, 17.744], [4.35, 0.812, 22.04], [0.805, 8.752, 19.695], [0.713, 3.809, 19.7], [4.35, 9.846, 23.437], [0.85, 0.813, 22.041], [0.85, 4.594, 23.427], [7.588, 3.453, 19.71], [4.352, 8.592, 21.854], [7.85, 8.544, 19.708], [7.849, 4.592, 23.426], [4.356, 7.565, 18.288], [2.6, 0.496, 23.858], [2.764, 2.888, 15.705], [7.778, 7.167, 18.223], [6.098, 7.336, 20.212], [2.602, 7.182, 22.334], [9.597, 3.3, 23.8], [1.238, 9.217, 15.61], [0.63, 2.642, 18.061], [4.372, 3.6, 19.744], [9.246, 5.675, 17.826], [9.603, 8.553, 23.811], [9.583, 1.145, 18.419], [0.789, 5.322, 18.226], [2.59, 2.11, 20.035], [7.851, 6.068, 22.042], [9.599, 1.931, 22.329], [9.439, 1.501, 16.385], [9.602, 7.183, 22.335], [2.602, 5.741, 23.855], [9.719, 7.555, 20.196], [5.83, 6.587, 16.06], [9.442, 4.24, 16.349], [6.034, 2.297, 20.323], [2.601, 3.301, 23.793], [0.846, 3.34, 21.843], [9.601, 0.496, 23.862], [2.6, 1.929, 22.324], [7.85, 3.34, 21.84], [9.325, 4.687, 19.643], [9.6, 5.741, 23.855], [0.852, 6.065, 22.041], [9.211, 9.754, 18.909], [0.85, 8.591, 21.853], [2.083, 2.412, 13.455], [0.85, 9.847, 23.436], [6.101, 7.183, 22.334], [6.099, 3.298, 23.794], [0.531, 2.981, 16.0], [0.291, 7.066, 14.287], [4.753, 2.409, 18.198], [4.352, 6.065, 22.036], [2.6, 8.553, 23.807], [0.594, 1.563, 14.546], [6.289, 9.78, 19.384], [2.495, 6.47, 16.184], [9.384, 8.249, 13.304], [2.454, 7.432, 20.211], [4.381, 5.19, 15.683], [7.687, 3.103, 16.371], [5.275, 0.71, 16.064], [8.418, 9.34, 14.841], [5.098, 6.883, 12.693], [8.937, 4.388, 12.332], [6.549, 8.306, 14.913], [1.008, 7.577, 15.952], [3.398, 0.957, 13.869], [1.403, 7.962, 17.983], [2.417, 6.568, 12.687], [0.825, 5.519, 12.941], [3.042, 10.026, 19.75], [4.285, 2.01, 16.518], [9.882, 7.218, 16.663], [8.171, 2.518, 14.294], [0.885, 0.251, 19.059], [9.264, 0.657, 14.519]]}, "structure_after_r2SCAN": {"cell_angstrom": [10.5, 10.5, 29.0], "elements": "Si O O O O O Si Si Si O O Si O O O O Si O Si O O Si Si O O O Si O O Si O O Si Si O Si O Si O O Si Si Si O O O O O Si O O O O O O O O O Si O O O Si O Si O Si O O O Si O Hf Hf Hf O O O O O O O O O O O O Hf Hf Hf O O Hf Hf Hf O Hf Hf O Hf Hf O O O O O Hf O O O Hf Hf O Hf O O O Hf O Hf O O O O O O O O Hf O O O O O O Hf Hf Hf O Hf O O O O O O O Sc O Sc Sc O O O O Sc Mo O O O Sc O Mo O O O Sc", "tags": "11100010111010010101100000010100011110001100100101010010101101101001010122221122211221111112112221212121112211112111221221111222221221212221112211111111111111111111111", "positions_angstrom": [[8.582, 5.833, 11.193], [9.034, 5.236, 9.758], [4.253, 0.12, 9.486], [1.648, 9.165, 5.516], [3.771, 7.743, 5.138], [7.476, 1.032, 5.779], [4.209, 10.592, 13.169], [8.667, 5.42, 8.192], [8.039, 3.175, 12.594], [8.931, 2.032, 11.852], [6.539, 3.352, 12.001], [5.131, 8.196, 5.925], [9.789, 10.304, 12.653], [7.151, 5.95, 8.072], [3.136, 3.356, 7.082], [3.814, 5.08, 13.694], [9.757, 3.975, 6.17], [7.09, 6.427, 11.011], [4.71, 3.02, 7.054], [4.005, 2.761, 11.144], [2.206, 4.112, 9.336], [0.182, 9.459, 6.132], [2.316, 7.725, 5.834], [6.136, 0.165, 7.801], [9.752, 8.157, 5.795], [8.655, 4.036, 7.358], [6.038, 0.501, 6.242], [1.083, 1.644, 11.899], [9.465, 2.635, 5.365], [3.004, 4.034, 10.754], [4.958, 1.707, 6.116], [1.26, 6.576, 5.415], [10.224, 6.617, 5.98], [4.297, 9.296, 10.458], [4.861, 9.519, 14.179], [5.518, 2.195, 11.518], [5.43, 1.065, 12.654], [5.891, 5.716, 7.084], [1.317, 1.88, 8.383], [0.708, 3.971, 6.887], [5.454, 1.112, 8.98], [3.702, 6.086, 12.428], [0.189, 0.71, 8.542], [9.818, 6.382, 7.551], [7.231, 8.038, 13.008], [0.458, 9.828, 7.708], [9.933, 0.17, 5.416], [6.311, 1.445, 10.295], [9.016, 1.282, 6.133], [1.847, 4.13, 11.896], [6.062, 6.858, 5.909], [10.24, 0.415, 10.057], [9.345, 1.273, 7.753], [4.539, 5.926, 7.975], [3.606, 7.987, 9.738], [2.402, 7.455, 7.445], [5.845, 8.804, 10.776], [9.585, 5.311, 5.242], [10.184, 0.979, 11.581], [0.748, 4.402, 14.234], [4.741, 8.423, 7.496], [3.626, 9.77, 11.856], [2.127, 1.213, 18.88], [5.104, 2.772, 8.598], [6.268, 7.594, 11.774], [5.697, 9.625, 5.419], [1.774, 3.389, 7.952], [3.923, 5.341, 10.972], [5.662, 4.224, 6.484], [2.615, 1.332, 17.358], [3.788, 7.325, 8.252], [9.615, 6.916, 11.809], [4.055, 5.034, 23.279], [7.555, 10.286, 23.297], [5.805, 2.37, 22.182], [7.555, 1.254, 21.905], [3.927, 5.387, 17.747], [9.282, 2.621, 20.046], [5.806, 8.992, 23.666], [4.056, 3.781, 21.694], [7.558, 9.036, 21.712], [7.528, 2.554, 18.044], [2.304, 5.108, 19.742], [5.803, 6.181, 23.712], [5.802, 0.935, 23.718], [5.235, 3.716, 15.784], [5.7, 5.212, 19.674], [2.332, 6.676, 18.338], [4.346, 9.232, 19.627], [5.691, 6.6, 18.121], [7.097, 5.035, 17.603], [4.055, 1.254, 21.897], [0.523, 9.154, 19.564], [0.424, 4.218, 19.552], [4.054, 10.288, 23.294], [0.554, 1.255, 21.898], [0.555, 5.035, 23.285], [7.3, 3.865, 19.562], [4.057, 9.033, 21.711], [7.557, 8.948, 19.557], [7.553, 5.034, 23.283], [4.069, 7.936, 18.147], [2.305, 0.938, 23.715], [2.532, 3.2, 15.564], [7.507, 7.56, 18.074], [5.814, 7.748, 20.07], [2.306, 7.624, 22.192], [9.301, 3.742, 23.658], [0.932, 9.6, 15.448], [0.363, 3.02, 17.934], [4.084, 4.005, 19.588], [8.962, 6.044, 17.645], [9.308, 8.994, 23.668], [9.298, 1.546, 18.304], [0.509, 5.698, 18.046], [2.3, 2.517, 19.883], [7.555, 6.509, 21.899], [9.304, 2.372, 22.186], [9.178, 1.836, 16.283], [9.306, 7.625, 22.193], [2.307, 6.182, 23.712], [9.429, 7.976, 20.058], [5.589, 6.901, 15.952], [9.151, 4.575, 16.2], [5.752, 2.718, 20.179], [2.306, 3.742, 23.65], [0.55, 3.782, 21.7], [9.306, 0.937, 23.719], [2.305, 2.371, 22.181], [7.554, 3.782, 21.697], [9.044, 5.102, 19.478], [9.305, 6.182, 23.712], [0.556, 6.507, 21.898], [8.909, 10.164, 18.772], [0.555, 9.032, 21.711], [1.896, 2.662, 13.405], [0.555, 10.289, 23.293], [5.806, 7.624, 22.191], [5.804, 3.74, 23.652], [0.262, 3.326, 15.872], [0.177, 7.376, 14.158], [4.498, 2.784, 18.073], [4.056, 6.507, 21.894], [2.305, 8.994, 23.665], [0.359, 1.881, 14.462], [5.986, 10.166, 19.224], [2.269, 6.854, 16.066], [9.209, 8.504, 13.236], [2.162, 7.849, 20.061], [4.126, 5.518, 15.583], [7.403, 3.443, 16.227], [5.061, 1.045, 15.973], [8.199, 9.588, 14.751], [4.964, 7.092, 12.55], [8.737, 4.628, 12.31], [6.355, 8.557, 14.827], [0.774, 7.958, 15.843], [3.155, 1.148, 13.786], [1.093, 8.343, 17.839], [2.292, 6.84, 12.459], [0.708, 5.815, 12.826], [2.752, 10.426, 19.628], [4.042, 2.327, 16.408], [9.609, 7.554, 16.449], [7.964, 2.735, 14.16], [0.597, 0.642, 18.931], [9.059, 0.901, 14.476]]}, "run_times": ["melt and quench of 2 cells with the learned potential PET-MAD, 64 runs (167 atoms): 2,486 to 5,265 s each on 4 vCPUs (AMD EPYC, Intel Xeon).", "r²SCAN relaxation, 127 runs (167 atoms): 100 to 968 s each on 16 vCPUs (AMD EPYC, Intel Xeon).", "HSE06 single point, 4 runs (167 atoms): 435 to 449 s each on 16 vCPUs (AMD EPYC)."]}